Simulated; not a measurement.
{"formula": "BiSBr", "space_group": "Pnma", "property": "spin–orbit splittings at the band edges", "method": {"name": "r²SCAN with spin–orbit coupling", "program": "dft", "known_error": "In our tests on 11 semiconductors with no atom heavier than tellurium, r²SCAN's split-off energies were typically 5% under the measured ones (in Carrier and Wei, arXiv:cond-mat/0403409), while its gaps are usually too narrow, and its spin splittings have had only one test against measurement (Sakano et al., arXiv:1205.3005)."}, "notes": ["The bands, and so the gap, were made self-consistent with spin–orbit coupling, with no atom moved.", "The crystal has an inversion, which with time reversal keeps every level twofold, so no band's spins are split.", "Coordinates of k are in the reciprocal axes of the conventional cell.", "The remaining notes are on the crystal's structure and ground state.", "Without spin–orbit coupling, the gap in r²SCAN+rVV10 of a compound of Pb, Bi or Po can be far wider than the real one, as it is in PbTe and Bi₂Te₃.", "With spin–orbit coupling a gap in r²SCAN+rVV10 is usually too narrow, so it needn't be nearer the real one than the gap without."], "structure": {"cell": {"a": 8.23, "b": 4.06, "c": 9.821}, "sites": [["Bi", "4c", 0.1366, 0.25, 0.132], ["S", "4c", 0.3344, 0.25, 0.4483], ["Br", "4c", 0.0106, 0.25, 0.6742]], "relaxed_in": "r²SCAN+rVV10", "starting_structure": "a calculated one from the Materials Project"}, "values": {"r²SCAN_gap_without_the_coupling_eV": 2.3, "r²SCAN_gap_with_the_coupling_eV": 1.68, "valence_top_at": "near k = (0, 0.17, 0)", "conduction_bottom_at": "Γ", "valence_spin_splitting_meV": 0, "valence_spin_splitting_coefficient_α_eV_Å": 0, "conduction_spin_splitting_meV": 0, "conduction_spin_splitting_coefficient_α_eV_Å": 0}, "measured": ["Measured: band gap 1.88 eV (SbSI type).", "Measured: band gap 1.95 eV (experimental value quoted from Springer Materials).", "Measured: optical gap 1.96 eV (optical absorption)."], "ground_state": {"method": "r²SCAN+rVV10", "program": "dft", "energy_above_hull_meV_per_atom": 0, "magnetic_order": "none"}, "notes_on_the_results": {"notes": ["Without the coupling, neither edge is a threefold level that lies clear of the other bands, so no split-off energy is given."]}, "run_times": {"this_property": ["r²SCAN single point, 2 runs (12 atoms): 8 s (36 k-points) and 13 s (126 k-points) on 4 vCPUs (AMD EPYC).", "r²SCAN single point with band energies (12 atoms, 36 k-points, bands at 69 k-points): 8 s on 16 vCPUs (AMD EPYC).", "r²SCAN single point with band energies, 2 runs (12 atoms, 36 k-points): 9 s (bands at 14 k-points) and 14 s (bands at 34 k-points) on 4 vCPUs (AMD EPYC).", "r²SCAN+SOC single point with band energies (12 atoms, 36 k-points, with a search for the band edges over many further k-points): 21 s on 16 vCPUs (AMD EPYC).", "Together these used 11 vCPU-minutes."]}}